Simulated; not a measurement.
{"title": "Selective deposition: binding and first reactions of Zr(NMe₂)₄ [tetrakis(dimethylamido)zirconium] on bare Mo(110)", "notation": "A star marks what is bound to the surface. NMe₂ is dimethylamido.", "series": [{"series": "Selective deposition: Zr(NMe₂)₄ [tetrakis(dimethylamido)zirconium] on each surface", "what_changes": "the surface"}, {"series": "Selective deposition: each precursor on bare Mo(110)", "what_changes": "the precursor"}], "method": {"slab": "The slab was cut from the bulk crystal, with 4 atomic layers. The lowest 2 are held at the bulk's places. For this record DFT relaxed all but the 32 held atoms of the slab's 64 (Mo₆₄), in a periodic cell of 10.89 by 10.89 Å at 109° (1.12 nm²) that is 30 Å high.", "dft": "Plane-wave PAW DFT, with a cutoff of 510 eV (around which the plane waves fade out), a 3×3 mesh of k-points centred on Γ, Gaussian smearing of 0.2 eV and a dipole correction. Each gas is one molecule in a box, at the same cutoff. Structures were converged on r²SCAN+rVV10's own forces, to 0.03 eV/Å unless a doubt says otherwise, by our optimiser, in which a learned potential only chooses the next point. Each energy is then a single point with a search for lower electronic states, magnetic ones included. The values in optB88-vdW, rev-vdW-DF2 and RPBE are such single points on r²SCAN+rVV10's structures, and not those methods' own minima or saddles. RPBE has no dispersion term, so can put a state that dispersion binds, as it does a large adsorbed molecule, far too high.", "search_for_poses": "Poses of the whole molecule were proposed by the learned potential PET-MAD-S 1.6.0 and another learned potential, from 240 starts and by brief heating. DFT relaxed 6 of the lowest. The bound state is the lowest that stayed whole, of those and of the reactions' own starts, and a lower one may exist.", "search_for_reactions": "The sorts of reaction were chosen by rule, from the molecule's groups and the face's sites. Each was searched with the potential PET-MAD (PET-MAD-S 1.6, learned from r²SCAN without spin), with D3(BJ) added, from many docked starts at a few sites of each kind and from the lowest poses, by climbing from half-made bonds and by driving them. DFT followed the likeliest paths of the likeliest sorts, going by their tops and by how firmly their products are held. A product is its own path's, and a lower one may lie at another site. A saddle has a negative curvature in DFT, and was followed down on both sides. No barrier was searched for between the gas, the bound state and a path's own start. A lower path, or another reaction altogether, may exist.", "warnings": "The optimiser's points go through the program's interface for dynamics, which can warn of a trajectory's energy whenever the search jumps to an unrelated structure. A real change of electronic state at a given structure shows against its single point, and is then listed as a doubt.", "states": "All of these are r²SCAN+rVV10's, unless a key names another method. An atom's number is its place in the cell, and a bonded neighbour is any atom within about 1.3 times the sum of the covalent radii, which at a saddle can be a mere contact. Energies count from the surface before the step, with any arriving gas far away. An imaginary wavenumber is from DFT's curvature along a direction that the optimiser's model gave, so its size is a lower limit. Where a molecule has no bound empty level, its LUMO is a state of its box. A d band's centre is taken from 10 eV below the Fermi level to 5 eV above. The dipole is the whole cell's, and is positive where its positive end is on top. Lists of vibrations hold the other atoms still, and so can give a smaller imaginary one. Positions are those of the molecule and the atoms that hold it, with the vacuum along +z."}, "known_errors": ["This method's transition states missed our check against measurements: r²SCAN+rVV10 put 18 of 19, mostly of small molecules on silicon and metals, lower against the gas than experiments do, and was off by 0.38 eV on average (76% of their mean size, or 3.7 decades in a rate at 250 °C), and rev-vdW-DF2 by 0.30 eV (59%). A second check judged r²SCAN+rVV10's mean errors by pass marks that we fixed beforehand. Its measurements are mostly of small molecules, and its desorptions mostly of weakly bound ones, near 200 K. The 55 free-energy barriers to desorption from metals were 22% off, mostly too high, which passes, but is no better than guessing one value for all (rev-vdW-DF2 was 30% off, mostly too low, and misses). Without Au and Ag r²SCAN+rVV10's error is 32%, which would miss. The 31 on bare oxides and graphite were 18% off, which passes (rev-vdW-DF2 was 29% off, and misses). The 20 prefactors of desorption were 1.5 decades off, mostly too high, which only just passes, but is no better than guessing one value for all. The 16 free-energy barriers to a first reaction on metals were 26% off, mostly too low, which misses (rev-vdW-DF2 was 26% off, mostly too low, and misses). The 14 free-energy barriers to a layer's decomposition on metals were 51% off, mostly too high, which misses, and is no better than guessing one value for all (rev-vdW-DF2 was 50% off, and misses). The worst was four times too high, in a perfect layer that left its fragments no free site, and 3 more layers gave no value. The 10 chances that a precursor reacts at a collision were 4.2 decades off, too high in 8, which misses, and is no better than guessing one value for all (rev-vdW-DF2 was 4.0 decades off, too high in 8, and misses). About half of those references are our estimates from the dose that saturates a face, whereas the calculation is for its best site. The 12 chances that H₂ or CH₄ reacts at a collision with a metal were 1.6 decades off, too high in 12, which passes (rev-vdW-DF2 was 1.0 decades off, too high in 10, and passes). The 43 full layers' densities were 27% off, which misses. On metals the outcome was right for 42 of 43 molecules that react on heating, and 18 of 27 that leave whole, which misses. Another 5 of its slowest cases hadn't ended. No rate was checked for a precursor of Mo, Ru or Hf, on a native oxide, or for any precursor on a layer.", "In r²SCAN+rVV10, 39 bound states moved by 0.02 eV on average (1% of the binding), and by 0.2 eV at most. The tops of 34 fastest reactions moved by 0.11 eV (11% of the barrier): four were lower by 0.1 to 0.5 eV, and three were higher, the worst by 0.8 and 1.2 eV. Once a slower reaction's top fell by 0.5 eV, which made it the fastest. Both searches share their potentials and their rules for sites, so they can miss the same path.", "Outside the rates, energies are electronic ones, extrapolated to no smearing, with no zero-point, thermal or entropy terms and no spin–orbit coupling. They hold for this slab and coverage, and the slab's size wasn't varied for this case.", "The face is one ideal slab, without steps, defects or impurities other than any that its description names, and it carries one such molecule in each cell.", "These are calculated steps on ideal slabs, and no forecast of whether or where a film grows, even where the methods agree. A rule that we built on such steps called 22 of 50 published cases of selective deposition rightly (44%), where always saying “no selectivity” gets 25."], "doubts": ["Some of these results are doubtful; see the notes after them."], "binding": {"value": {"quantity": "adsorption energy, which is negative where it binds. With its sign turned it's the barrier to desorption, if none lies in the way of adsorption", "eV": {"r²SCAN+rVV10": -3.87, "optB88-vdW": -3.41, "rev-vdW-DF2": -3.4, "RPBE": -0.2}, "agreement": "The slab's 3 methods with dispersion agree on the sign, and span 0.47 eV, or 12% of r²SCAN+rVV10's value. RPBE, without dispersion, has the same sign as r²SCAN+rVV10."}, "relaxed_poses_above_the_lowest_in_r²SCAN+rVV10_eV": "0.00, 0.00, 0.08, 0.47, 0.48, 0.58. These are the relaxations' own energies, before any search for a lower magnetic state.", "held_by": "3 bonds between its Zr and the face's Mo and 3 bonds between its N and the face's Mo", "shortest_distances_Å": {"its Zr to the face's Mo": 2.96, "its N to the face's Mo": 2.27}, "its_most_stretched_bond": "Zr–N, by 8%", "states": {"the surface alone": {"bonded_neighbours_Å": {"Mo58": "10 Mo at 2.65 to 3.15", "Mo59": "10 Mo at 2.65 to 3.14"}, "bader_charges_e": {"Mo58": -0.07, "Mo59": -0.07}, "work_function_eV": 4.74, "d_band_centres_from_the_fermi_level_eV": {"Mo58": -0.34, "Mo59": -0.34}, "dipole_e_Å": 0.08}, "the free molecule": {"bonded_neighbours_Å": {"Zr65": "N94 2.06, N76 2.06, N67 2.06, N85 2.06"}, "bader_charges_e": {"Zr65": 2.36}, "homo_lumo_gap_eV": {"r²SCAN+rVV10": 4.13}}, "the bound molecule": {"bonded_neighbours_Å": {"Mo58": "N76 2.27, 10 Mo at 2.72 to 3.19, Zr65 2.96", "Mo59": "N85 2.31, 10 Mo at 2.72 to 3.22, Zr65 3.07", "Zr65": "N94 2.09, N67 2.18, N85 2.18, N76 2.22, C93 2.84, Mo58 2.96, Mo59 3.07, Mo54 3.07"}, "bader_charges_e": {"Mo58": 0.09, "Mo59": 0.15, "Zr65": 2.12, "sum over the atoms from the gas": -0.47}, "work_function_eV": 3.04, "dipole_e_Å": 1.11}}, "vibrations": {"method": "r²SCAN+rVV10, harmonic, with imaginary wavenumbers written as negative", "moving_atoms": "C8H24N4Zr", "zero_point_energy_less_the_reactants_eV": 0.02, "wavenumbers_per_cm": [3099, 3094, 3092, 3062, 3062, 3048, 3038, 2982, 2972, 2970, 2966, 2965, 2956, 2954, 2949, 2938, 2917, 2905, 2899, 2898, 2784, 2776, 2630, 2624, 1515, 1513, 1506, 1490, 1487, 1486, 1471, 1460, 1458, 1457, 1449, 1448, 1436, 1435, 1433, 1433, 1424, 1421, 1413, 1410, 1405, 1399, 1385, 1365, 1262, 1217, 1214, 1212, 1171, 1141, 1135, 1132, 1125, 1116, 1112, 1107, 1090, 1078, 1075, 1074, 1061, 1030, 1029, 1020, 937, 923, 914, 912, 508, 507, 504, 501, 435, 431, 419, 363, 345, 333, 331, 320, 313, 296, 285, 271, 267, 262, 242, 234, 230, 213, 212, 204, 188, 178, 173, 149, 143, 140, 133, 117, 108, 88, 84, 79, 55, 50, 42]}, "positions_Å": "Mo54 5.43 7.66 12.76; Mo58 8.15 7.71 12.73; Mo59 7.29 10.30 12.76; Zr65 6.92 8.59 15.28; C66 4.93 6.26 15.62; N67 4.98 7.61 15.03; C68 3.80 8.32 15.50; H69 4.95 6.32 16.72; H70 4.00 5.75 15.32; H71 5.75 5.64 15.28; H72 2.87 7.89 15.05; H73 3.82 9.38 15.23; H74 3.68 8.22 16.59; C75 10.00 7.84 15.31; N76 8.70 7.33 14.90; C77 8.65 5.93 15.32; H78 10.83 7.28 14.80; H79 10.12 8.90 15.09; H80 10.20 7.68 16.38; H81 7.68 5.48 15.10; H82 8.87 5.80 16.38; H83 9.45 5.33 14.80; C84 6.14 11.64 15.49; N85 7.20 10.74 15.02; C86 8.45 11.24 15.62; H87 5.15 11.27 15.22; H88 6.24 12.65 15.04; H89 6.19 11.79 16.58; H90 9.31 10.65 15.29; H91 8.63 12.28 15.31; H92 8.40 11.20 16.72; C93 6.15 9.15 17.95; N94 7.21 8.39 17.34; C95 8.05 7.80 18.36; H96 5.49 9.62 17.20; H97 5.49 8.53 18.59; H98 6.53 9.98 18.58; H99 8.85 7.22 17.92; H100 8.50 8.56 19.01; H101 7.47 7.12 19.02"}, "reactions": [{"sort": "scission of one of its C–H bonds", "equation": "Zr(NMe₂)₄ → C₈H₂₃N₄Zr* + H*, by C–H scission", "reacting_bonds": {"where_the_path's_search_began": "at a C bonded to three H and one N, over one Mo atom", "bonds_to_break": ["C66–H69"], "pairs_that_the_search_drew_together": ["H69–Mo52", "C66–Mo52"]}, "outcome": "One saddle was found on the path. The product has a lower form, which a learned potential found and DFT relaxed, and the way to it wasn't calculated. The reaction energy is that form's.", "doubts": ["Some of these results are doubtful; see the notes after them."], "values": [{"quantity": "barrier, from the bound molecule to the highest saddle", "eV": {"r²SCAN+rVV10": 0.46, "optB88-vdW": 0.48, "rev-vdW-DF2": 0.42, "RPBE": 0.48}, "agreement": "The slab's 3 methods with dispersion span 0.06 eV, or 13% of r²SCAN+rVV10's value."}, {"quantity": "energy of the highest saddle, from the reactants apart", "eV": {"r²SCAN+rVV10": -3.41, "optB88-vdW": -2.93, "rev-vdW-DF2": -2.98, "RPBE": 0.28}, "agreement": "The slab's 3 methods with dispersion agree on the sign, and span 0.48 eV, or 14% of r²SCAN+rVV10's value. RPBE, without dispersion, has the opposite sign to r²SCAN+rVV10."}, {"quantity": "reaction energy with all the products on the surface, from the reactants apart", "eV": {"r²SCAN+rVV10": -4.77, "optB88-vdW": -4.08, "rev-vdW-DF2": -4.19, "RPBE": -0.78}, "agreement": "The slab's 3 methods with dispersion agree on the sign, and span 0.69 eV, or 14% of r²SCAN+rVV10's value. RPBE, without dispersion, has the same sign as r²SCAN+rVV10."}], "states": [{"state": "the path's start", "is": "a minimum", "energy_eV": -3.87, "lengths_Å": {"C66–H69": 1.13, "H69–Mo52": 3.4, "C66–Mo52": 3.17}, "bonded_neighbours_Å": {"Mo52": "N67 2.27, 10 Mo at 2.72 to 3.19, Zr65 2.97", "C66": "H71 1.09, H70 1.10, H69 1.13, N67 1.46", "H69": "C66 1.13"}, "bader_charges_e": {"Mo52": 0.09, "C66": 0.32, "H69": -0.05, "sum over the atoms from the gas": -0.47}, "work_function_eV": 3.04, "dipole_e_Å": 1.11, "other_bonds_since_the_reactants": "Mo49–Zr65, Mo49–N76, Mo52–Zr65, Mo52–N67, Mo64–Zr65 and Mo64–N85 formed"}, {"state": "the saddle", "is": "a saddle", "energy_eV": -3.41, "lengths_Å": {"C66–H69": 1.51, "H69–Mo52": 3.29, "C66–Mo52": 3.04}, "imaginary_wavenumber_per_cm": 1099, "bonded_neighbours_Å": {"Mo52": "N67 2.29, 10 Mo at 2.71 to 3.21, Zr65 2.92", "C66": "H71 1.09, H70 1.10, N67 1.43, Mo51 2.41", "H69": "Mo51 1.82"}, "bader_charges_e": {"Mo52": 0.05, "C66": 0.18, "H69": -0.18, "sum over the atoms from the gas": -0.72}, "work_function_eV": 3.09, "dipole_e_Å": 1.07, "other_bonds_since_the_reactants": "Mo49–Zr65, Mo49–N76, Mo51–C66, Mo51–H69, Mo52–Zr65, Mo52–N67, Mo64–Zr65 and Mo64–N85 formed"}, {"state": "the path's end", "is": "a minimum", "energy_eV": -4.6, "lengths_Å": {"C66–H69": 2.76, "H69–Mo52": 3.11, "C66–Mo52": 2.49}, "bonded_neighbours_Å": {"Mo52": "N67 2.19, C66 2.49, 10 Mo at 2.69 to 3.24, Zr65 3.03", "C66": "H70 1.11, H71 1.12, N67 1.45, Mo51 2.30, Mo63 2.48, Mo52 2.49", "H69": "Mo55 1.88, Mo56 2.01, Mo51 2.04"}, "bader_charges_e": {"Mo52": 0.24, "C66": -0.1, "H69": -0.5, "sum over the atoms from the gas": -1.31}, "work_function_eV": 3.17, "dipole_e_Å": 1.02, "other_bonds_since_the_reactants": "Mo49–Zr65, Mo49–N76, Mo51–C66, Mo51–H69, Mo52–Zr65, Mo52–N67, Mo55–H69, Mo56–H69 and 3 more formed"}, {"state": "the settled product", "bonded_neighbours_Å": {"Mo52": "N67 2.16, C66 2.42, 10 Mo at 2.73 to 3.21, Zr65 3.05", "C66": "H70 1.12, H71 1.13, N67 1.45, Mo51 2.30, Mo52 2.42, Mo63 2.42", "H69": "Mo56 1.93, Mo55 2.03, Mo60 2.05"}, "bader_charges_e": {"Mo52": 0.28, "C66": -0.11, "H69": -0.51}, "work_function_eV": 3.11, "dipole_e_Å": 1.06}], "vibrations_at_its_top": {"method": "r²SCAN+rVV10, harmonic, with imaginary wavenumbers written as negative", "moving_atoms": "C8H24N4Zr", "zero_point_energy_less_the_reactants_eV": -0.14, "wavenumbers_per_cm": [3119, 3094, 3062, 3052, 3044, 3040, 3019, 2988, 2983, 2980, 2966, 2962, 2959, 2953, 2950, 2940, 2918, 2906, 2902, 2886, 2827, 2815, 2672, 1698, 1511, 1500, 1489, 1483, 1481, 1474, 1461, 1457, 1454, 1452, 1445, 1441, 1438, 1434, 1430, 1427, 1425, 1419, 1415, 1404, 1399, 1385, 1262, 1226, 1217, 1212, 1174, 1148, 1141, 1136, 1133, 1117, 1110, 1107, 1093, 1090, 1079, 1074, 1074, 1031, 1028, 998, 943, 927, 915, 910, 722, 635, 512, 508, 504, 502, 443, 424, 413, 355, 333, 329, 316, 310, 292, 290, 284, 280, 276, 259, 238, 233, 228, 213, 207, 188, 179, 172, 158, 148, 146, 129, 118, 111, 86, 86, 73, 54, 53, 45, -1098]}, "positions_Å": {"the saddle": "Mo49 3.66 5.16 12.76; Mo51 5.47 0.01 12.64; Mo52 4.53 2.60 12.70; Mo64 1.80 2.53 12.75; Zr65 3.36 3.36 15.27; C66 5.29 0.70 14.95; N67 5.16 2.12 14.85; C68 6.37 2.75 15.38; H69 6.50 0.36 14.10; H70 5.88 0.37 15.81; H71 4.33 0.17 14.96; H72 6.55 2.45 16.42; H73 6.33 3.83 15.32; H74 7.29 2.42 14.83; C75 2.48 6.33 15.55; N76 3.59 5.53 15.05; C77 4.81 6.11 15.62; H78 2.50 7.35 15.12; H79 1.51 5.90 15.29; H80 2.54 6.45 16.65; H81 5.71 5.64 15.22; H82 4.82 6.02 16.72; H83 4.88 7.18 15.37; C84 1.43 1.05 15.57; N85 1.42 2.41 15.01; C86 0.24 3.08 15.55; H87 2.31 0.49 15.24; H88 0.55 0.48 15.25; H89 1.44 1.08 16.67; H90 0.21 4.13 15.27; H91 -0.69 2.62 15.15; H92 0.19 2.98 16.65; C93 4.36 2.05 18.16; N94 3.65 2.95 17.29; C95 2.72 3.77 18.05; H96 5.00 1.38 17.58; H97 5.00 2.59 18.89; H98 3.67 1.42 18.75; H99 2.11 4.40 17.39; H100 2.01 3.16 18.63; H101 3.23 4.45 18.75", "the settled product": "Mo49 3.63 5.15 12.74; Mo51 5.48 -0.04 12.56; Mo52 4.51 2.56 12.78; Mo55 8.19 0.01 12.60; Mo56 7.28 2.58 12.60; Mo60 -0.87 2.61 12.71; Mo63 2.74 0.01 12.63; Mo64 1.74 2.55 12.63; Zr65 2.73 3.39 15.12; C66 4.27 0.74 14.36; N67 4.46 2.08 14.89; C68 5.59 2.17 15.82; H69 8.53 1.66 13.73; H70 5.09 0.07 14.72; H71 3.32 0.26 14.71; H72 5.75 3.20 16.12; H73 6.51 1.80 15.34; H74 5.39 1.57 16.71; C75 2.64 6.51 15.49; N76 3.51 5.44 15.00; C77 4.83 5.65 15.62; H78 2.95 7.49 15.05; H79 1.60 6.35 15.22; H80 2.73 6.63 16.58; H81 5.57 4.97 15.19; H82 4.79 5.49 16.71; H83 5.18 6.67 15.43; C84 0.21 1.41 15.45; N85 0.47 2.64 14.67; C86 -0.07 3.76 15.47; H87 0.65 0.54 14.95; H88 -0.86 1.24 15.57; H89 0.67 1.47 16.45; H90 -1.15 3.65 15.64; H91 0.41 3.81 16.46; H92 0.06 4.72 14.94; C93 2.95 1.60 17.80; N94 2.71 2.87 17.16; C95 2.35 3.86 18.16; H96 3.21 0.83 17.06; H97 3.77 1.65 18.53; H98 2.06 1.24 18.34; H99 3.15 4.00 18.90; H100 2.16 4.84 17.69; H101 1.44 3.58 18.71"}, "notes_on_the_results": {"doubts": ["In the saddle the molecule comes within 2.9 Å of its periodic image, so the values are those of a crowded layer."]}}, {"sort": "scission of its Zr–NMe₂ bond", "equation": "Zr(NMe₂)₄ → Zr(NMe₂)₃* + NMe₂*", "reacting_bonds": {"where_the_path's_search_began": "with only the ligand brought to a Mo atom bonded to ten Mo", "bonds_to_break": ["Zr65–N85"], "pairs_that_the_search_drew_together": ["N85–Mo51"]}, "outcome": "One saddle was found on the path.", "doubts": ["Some of these results are doubtful; see the notes after them."], "values": [{"quantity": "barrier, from the bound molecule to the highest saddle", "eV": {"r²SCAN+rVV10": 0.45, "optB88-vdW": 0.45, "rev-vdW-DF2": 0.45, "RPBE": 0.51}, "agreement": "The slab's 3 methods with dispersion span 0.00 eV, or 0% of r²SCAN+rVV10's value."}, {"quantity": "energy of the highest saddle, from the reactants apart", "eV": {"r²SCAN+rVV10": -3.42, "optB88-vdW": -2.96, "rev-vdW-DF2": -2.95, "RPBE": 0.31}, "agreement": "The slab's 3 methods with dispersion agree on the sign, and span 0.47 eV, or 14% of r²SCAN+rVV10's value. RPBE, without dispersion, has the opposite sign to r²SCAN+rVV10."}, {"quantity": "reaction energy with all the products on the surface, from the reactants apart", "eV": {"r²SCAN+rVV10": -4.02, "optB88-vdW": -3.55, "rev-vdW-DF2": -3.54, "RPBE": -0.28}, "agreement": "The slab's 3 methods with dispersion agree on the sign, and span 0.48 eV, or 12% of r²SCAN+rVV10's value. RPBE, without dispersion, has the same sign as r²SCAN+rVV10."}], "states": [{"state": "the saddle", "is": "a saddle", "energy_eV": -3.42, "lengths_Å": {"Zr65–N85": 2.97, "N85–Mo51": 2.11}, "imaginary_wavenumber_per_cm": 40, "bonded_neighbours_Å": {"Mo51": "N85 2.11, 10 Mo at 2.67 to 3.25, Zr65 3.26", "Zr65": "N94 2.07, N67 2.19, N76 2.25, Mo63 2.84, Mo52 3.00, Mo64 3.10, Mo51 3.26, C66 2.86", "N85": "C86 1.46, C84 1.46, Mo51 2.11"}, "bader_charges_e": {"Mo51": 0.3, "Zr65": 1.95, "N85": -1.18, "sum over the atoms from the gas": -0.56}, "work_function_eV": 3.09, "dipole_e_Å": 1.07, "other_bonds_since_the_reactants": "Mo49–H73, Mo52–Zr65, Mo52–N67, Mo63–Zr65, Mo64–Zr65 and Mo64–N76 formed"}, {"state": "the path's end", "is": "a minimum", "energy_eV": -4.02, "lengths_Å": {"Zr65–N85": 3.99, "N85–Mo51": 2.26}, "bonded_neighbours_Å": {"Mo51": "N85 2.26, 10 Mo at 2.65 to 3.24, Zr65 3.50", "Zr65": "N94 2.07, N67 2.17, N76 2.21, C66 2.75, Mo63 2.83, Mo64 3.00, Mo52 3.04, Mo51 3.50", "N85": "C86 1.47, C84 1.47, Mo50 2.18, Mo51 2.26"}, "bader_charges_e": {"Mo51": 0.23, "Zr65": 1.89, "N85": -1.17, "sum over the atoms from the gas": -0.65}, "work_function_eV": 3.0, "dipole_e_Å": 1.13, "other_bonds_since_the_reactants": "Mo50–N85, Mo51–Zr65, Mo52–Zr65, Mo52–N67, Mo63–Zr65, Mo64–Zr65 and Mo64–N76 formed"}], "notes_on_the_results": {"doubts": ["At the path's start Zr65–N85 parted already. No saddle was located for that, and one may lie higher."]}}], "rates": {"about": "Rates are by transition-state theory, from each named method's energies on r²SCAN+rVV10's structures, with a value for each temperature. The spread is the range of the methods' logarithms. rev-vdW-DF2 and optB88-vdW are close kin, so their agreement shows little. Gases are ideal, with their translation, rigid rotation, symmetry number and spin. Calculated vibrations are r²SCAN+rVV10's harmonic ones, of the whole molecule and of the surface's light atoms that it engages. A small imaginary one counts as real, and any under 50 cm⁻¹ is raised to that. Estimated vibrations come from a rule of ours, which turns a gas's rigid motions into soft vibrations and is fitted to calculated ones, so their prefactors are only typical ones. On 919 calculated states, most of them outside that fit, it misses the free energy's thermal part by 12% on average (about 13-fold in a rate at 280 °C), and by far more with bulky ligands, so it's shifted to match a like calculated state where there is one. Every site is taken to cover 0.2 nm², to match the calculated one, to ignore its neighbours and to trap each molecule that strikes it while it's empty. Desorption follows from that by detailed balance. “At once” marks a constant over kT/h, about 10¹³ s⁻¹, where this theory fails and no spread is given. A reaction's rate is how fast an unreacted site is converted for good, if that were its only reaction. A product can fall back until its by-product leaves, or until a further step uses it up, which is assumed to take a second. Only the time that a site spends unreacted is counted, so a rate can exceed that step's. An H atom that splits off an arriving molecule on a metal is assumed not to return. The rate includes the wait for a molecule, so it can't exceed the collisions, and methods that all reach that limit may still differ on the barrier. Tunnelling, other conformers and a weakly bound molecule's free gliding are left out, so the spread isn't the whole error. These are single steps on an ideal face, and not rates of growth.", "celsius": [150, 250, 350, 450], "gas_pressure_Pa": 10, "log10_collisions_with_a_site_per_second": [4.2, 4.1, 4.1, 4.1], "the_whole_molecule": {"vibrations": "calculated", "entropy_of_adsorption_J_per_mol_K_at_250_C_and_1_bar": -298, "desorption": {"log10_prefactor_per_second_at_250_C": 23.5, "arrhenius_activation_energy_eV_at_250_C": {"r²SCAN+rVV10": 3.86, "rev-vdW-DF2": 3.39, "optB88-vdW": 3.4}, "log10_rate_constant_per_second": {"r²SCAN+rVV10": [-22.5, -13.7, -7.8, -3.5], "rev-vdW-DF2": [-16.9, -9.2, -4.0, -0.2], "optB88-vdW": [-17.0, -9.3, -4.0, -0.3], "spread": [5.6, 4.5, 3.8, 3.3]}}, "log10_share_of_sites_taken_if_it_did_not_react": {"r²SCAN+rVV10": [0.0, 0.0, 0.0, 0.0], "rev-vdW-DF2": [0.0, 0.0, 0.0, 0.0], "optB88-vdW": [0.0, 0.0, 0.0, 0.0], "spread": [0.0, 0.0, 0.0, 0.0]}}, "reactions": [{"equation": "Zr(NMe₂)₄ → C₈H₂₃N₄Zr* + H*, by C–H scission", "vibrations": "calculated and estimated", "over_its_transition_state_from_the_bound_molecule": {"log10_prefactor_per_second_at_250_C": 13.2, "arrhenius_activation_energy_eV_at_250_C": {"r²SCAN+rVV10": 0.34, "rev-vdW-DF2": 0.3, "optB88-vdW": 0.36}, "log10_rate_constant_per_second": {"r²SCAN+rVV10": [9.1, 9.9, 10.4, 10.8], "rev-vdW-DF2": [9.7, 10.3, 10.8, 11.2], "optB88-vdW": [9.0, 9.8, 10.3, 10.7], "spread": [0.7, 0.5, 0.5, 0.5]}}, "log10_reverse_rate_constant_per_second": {"r²SCAN+rVV10": [-3.1, -0.2, 1.8, 3.3], "rev-vdW-DF2": [-1.3, 1.3, 3.0, 4.3], "optB88-vdW": [-0.5, 1.9, 3.6, 4.8], "spread": [2.6, 2.1, 1.8, 1.5]}, "log10_chance_that_a_colliding_molecule_reacts_before_it_leaves": {"r²SCAN+rVV10": [0.0, 0.0, 0.0, 0.0], "rev-vdW-DF2": [0.0, 0.0, 0.0, 0.0], "optB88-vdW": [0.0, 0.0, 0.0, 0.0], "spread": [0.0, 0.0, 0.0, 0.0]}, "log10_rate_per_site_per_second_if_it_were_the_only_reaction": {"r²SCAN+rVV10": [4.2, 4.1, 4.1, 4.1], "rev-vdW-DF2": [4.2, 4.1, 4.1, 4.1], "optB88-vdW": [4.2, 4.1, 4.1, 4.1], "spread": [0.0, 0.0, 0.0, 0.0]}}, {"equation": "Zr(NMe₂)₄ → Zr(NMe₂)₃* + NMe₂*", "note": "By r²SCAN+rVV10 at 150 °C its product mostly falls back, so its rate rests on the assumed further step, and would be higher if that is quicker, as when its parts move apart on the metal or one of them desorbs.", "vibrations": "calculated", "over_its_transition_state_from_the_bound_molecule": {"log10_prefactor_per_second_at_250_C": 13.3, "log10_rate_constant_per_second": {"r²SCAN+rVV10": [7.8, 8.9, 9.6, 10.1], "rev-vdW-DF2": [7.8, 8.8, 9.5, 10.1], "optB88-vdW": [7.9, 8.9, 9.6, 10.1], "spread": [0.1, 0.1, 0.1, 0.0]}}, "log10_rate_per_site_per_second_if_it_were_the_only_reaction": {"r²SCAN+rVV10": [2.7, 2.4, 2.2, 2.0], "rev-vdW-DF2": [2.7, 2.3, 2.1, 2.0], "optB88-vdW": [2.7, 2.3, 2.1, 2.0], "spread": [0.0, 0.1, 0.1, 0.0]}}]}, "notes_on_the_results": {"doubts": ["The bound molecule comes within 3.0 Å of its periodic image, so its energy includes that contact."]}, "run_times": ["placing of the adsorbate's starts, by geometry alone: 7 s on 4 vCPUs (Intel Xeon).", "relaxations with a learned potential, and not DFT, 2 runs (101 atoms): 1 to 52 s each on one shared H100.", "anneals by molecular dynamics, and relaxations with a learned potential, and not DFT, 3 runs (101 atoms): 22 to 42 s each on one shared H100.", "search for poses with the learned potential PET-MAD-S 1.6.0 and D3 (101 atoms): 1,491 s on 16 vCPUs (Intel Xeon).", "r²SCAN+rVV10 relaxation, with the learned potential PET-MAD choosing the steps, 8 runs (64 to 101 atoms): 107 to 717 s each on 16 vCPUs (AMD EPYC, Intel Xeon).", "r²SCAN+rVV10 single point, with a search for lower electronic states, 9 runs (64 to 101 atoms): 547 to 2,817 s each on 16 vCPUs (AMD EPYC, Intel Xeon).", "r²SCAN+rVV10 relaxation of a molecule in the DFT code, with the learned potential PET-MAD choosing the steps (37 atoms): 55 s on 16 vCPUs (AMD EPYC).", "r²SCAN+rVV10 single point of a molecule in the DFT code, with a search for lower electronic states (37 atoms): 38 s on 16 vCPUs (AMD EPYC).", "search for the step's paths with the learned potential PET-MAD and D3(BJ), 2 runs (101 atoms): 2,318 to 2,625 s each on 32 vCPUs (Intel Xeon).", "r²SCAN+rVV10 search for saddles and their ends in the DFT code, with the learned potential PET-MAD choosing the steps, 2 runs (101 atoms): 2,581 to 4,979 s each on 32 vCPUs (AMD EPYC, Intel Xeon).", "rev-vdW-DF2 single point, with a search for lower electronic states, 3 runs (64 to 101 atoms): 331 to 533 s each on 16 vCPUs (AMD EPYC, Intel Xeon).", "optB88-vdW single point, with a search for lower electronic states, 3 runs (64 to 101 atoms): 370 to 1,243 s each on 16 vCPUs (AMD EPYC, Intel Xeon).", "RPBE single point, with a search for lower electronic states, 3 runs (64 to 101 atoms): 315 to 988 s each on 16 vCPUs (AMD EPYC, Intel Xeon).", "rev-vdW-DF2 single point of a molecule in the DFT code, with a search for lower electronic states (37 atoms): 112 s on 16 vCPUs (Intel Xeon).", "optB88-vdW single point of a molecule in the DFT code, with a search for lower electronic states (37 atoms): 22 s on 16 vCPUs (AMD EPYC).", "RPBE single point of a molecule in the DFT code, with a search for lower electronic states (37 atoms): 89 s on 16 vCPUs (Intel Xeon).", "rev-vdW-DF2 single points on 3 structures in the DFT code, with a search for lower electronic states, 2 runs (101 atoms): 1,983 to 3,151 s each on 16 vCPUs (Intel Xeon).", "optB88-vdW single points on 3 structures in the DFT code, with a search for lower electronic states, 2 runs (101 atoms): 1,874 to 2,937 s each on 16 vCPUs (Intel Xeon).", "RPBE single points on 3 structures in the DFT code, with a search for lower electronic states, 2 runs (101 atoms): 1,057 to 1,764 s each on 16 vCPUs (AMD EPYC, Intel Xeon).", "r²SCAN+rVV10 force constants by finite differences in the DFT code, 33 runs (37 to 101 atoms): 1,132 to 7,242 s each on 16 vCPUs (AMD EPYC, Intel Xeon)."]}